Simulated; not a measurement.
{"formula": "Pd5Pt2Zn2", "space_group": "Cc", "property": "Bader charges", "method": {"name": "r²SCAN, with Bader's analysis of the density", "program": "our DFT code", "known_error": "In our tests on over 100 crystals, our DFT code's and VASP's mean charges of an element differed by 0.01 e in the median, and by about 0.3 e at most, in perchlorates, where our DFT code's match a calculation with all the electrons."}, "notes": ["Sites are numbered by element in the order of the structure's list, and are given only where an element's atoms differ by 0.05 e or more.", "A Bader charge is not an oxidation state: in a salt it's usually smaller, and in an alloy it also counts how the atoms share the space.", "Our own script averages the atoms' charges, and gives any maximum of the density on a bond between two like atoms of a non-metal or metalloid to those atoms.", "Electrons between the atoms, as in an electride, count as an atom's unless the density has a maximum there.", "The values leave out spin–orbit coupling."], "values": {"mean_charges_e": {"Pd": -0.1, "Pt": -0.39, "Zn": 0.64}, "charges_of_unlike_sites_e": {"Pd1": -0.1, "Pd2": -0.08, "Pd3": -0.07, "Pd4": -0.13, "Pd5": -0.12, "Zn1": 0.67, "Zn2": 0.61}, "mean_basin_volumes_Å3": {"Pd": 15.2, "Pt": 17.4, "Zn": 10.8}}, "structure": {"cell": {"a": 16.418, "b": 4.718, "c": 7.16, "beta": 107.5}, "sites": [["Pd", "4a", 0, 0.166, 0], ["Pd", "4a", 0.0529, 0.333, 0.385], ["Pd", "4a", 0.2205, 0.172, 0.5577], ["Pd", "4a", 0.3324, 0.1776, 0.3331], ["Pd", "4a", 0.441, 0.1731, 0.1084], ["Pt", "4a", 0.112, 0.1709, 0.7784], ["Pt", "4a", 0.2763, 0.327, 0.9437], ["Zn", "4a", 0.1652, 0.3308, 0.1665], ["Zn", "4a", 0.3872, 0.3286, 0.7211]], "relaxed_in": "r²SCAN", "starting_structure": "a calculated one from the Alexandria database"}, "ground_state": {"method": "r²SCAN", "program": "our DFT code", "energy_above_hull_meV_per_atom": 45, "magnetic_order": "none"}, "run_times": {"this_property": ["Our DFT code, r²SCAN single point with Bader charges (18 atoms, 384 k-points): 86 s on 16 vCPUs (Intel Xeon)."]}}